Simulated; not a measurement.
{"formula": "SnSb3Te6", "space_group": "Cm", "property": "electric field gradients and quadrupole couplings", "method": {"name": "r²SCAN+rVV10", "program": "dft", "known_error": "In our tests on 74 crystals, 83 quadrupole couplings of various elements lay typically 10% from the measured ones, and within 25% four times in five, though small ones can be far off."}, "notes": ["The gradients are for atoms at rest. Vzz is the tensor's principal value of largest size. A coupling is the size of eQVzz/h, for the isotope's tabulated quadrupole moment Q (Stone, IAEA, INDC(NDS)-0833, 2021). A site's number counts its element's sites in the structure's order.", "Spin–orbit coupling is left out, which can move the gradients at and beside Sn, Sb and Te. In our tests it moved some heavy elements' by next to nothing, and Bi's in Bi₂Se₃ by over half."], "caution": "Some of these results are doubtful; see the notes after them.", "values": {"sites": {"Sn": {"Vzz_1e21_V_per_m2": 1.28, "asymmetry": 0.72}, "Sb1": {"Vzz_1e21_V_per_m2": 2.38, "asymmetry": 0.24, "Vzz_axis": "at 62° to its shortest bond (to Te)", "isotope": "121Sb", "quadrupole_coupling_size_MHz": 31.3, "highest_NQR_line_MHz": 9.29}, "Sb2": {"Vzz_1e21_V_per_m2": 1.23, "asymmetry": 0.85, "Vzz_axis": "at 79° to its shortest bond (to Te)", "isotope": "121Sb", "quadrupole_coupling_size_MHz": 16.1, "highest_NQR_line_MHz": 4.36}, "Sb3": {"Vzz_1e21_V_per_m2": 1.49, "asymmetry": 0.06, "Vzz_axis": "at 51° to its shortest bond (to Te)", "isotope": "121Sb", "quadrupole_coupling_size_MHz": 19.5, "highest_NQR_line_MHz": 5.85}, "Te1": {"Vzz_1e21_V_per_m2": 11.6, "asymmetry": 0.1}, "Te2": {"Vzz_1e21_V_per_m2": -5.37, "asymmetry": 0.13}, "Te3": {"Vzz_1e21_V_per_m2": -11.1, "asymmetry": 0.92}, "Te4": {"Vzz_1e21_V_per_m2": 11.0, "asymmetry": 0.05}, "Te5": {"Vzz_1e21_V_per_m2": 2.96, "asymmetry": 0.98}, "Te6": {"Vzz_1e21_V_per_m2": -11.8, "asymmetry": 0.23}}}, "structure": {"cell": {"a": 20.905, "b": 4.237, "c": 7.389, "beta": 96.75}, "sites": [["Sn", "2a", 0, 0, 0], ["Sb", "2a", 0.1904, 0, 0.3994], ["Sb", "2a", 0.4974, 0, 0.5018], ["Sb", "2a", 0.6919, 0, 0.8983], ["Te", "2a", 0.0963, 0, 0.6983], ["Te", "2a", 0.2743, 0, 0.0924], ["Te", "2a", 0.418, 0, 0.806], ["Te", "2a", 0.5964, 0, 0.2003], ["Te", "2a", 0.7742, 0, 0.5943], ["Te", "2a", 0.9169, 0, 0.3064]], "relaxed_in": "r²SCAN+rVV10", "starting_structure": "a guess, made by putting other elements into another crystal's structure, and relaxing or resizing it with learned potentials"}, "ground_state": {"method": "r²SCAN+rVV10", "program": "dft", "energy_above_hull_meV_per_atom": 3, "magnetic_order": "none"}, "notes_on_the_results": {"notes": ["By Löwdin's projections, Sb1's p orbital along the axis of Vzz holds 0.91 electrons, and the two across it 0.93 each on average; Sb2's p orbital along the axis of Vzz holds 0.92 electrons, and the two across it 0.93 each on average; Sb3's p orbital along the axis of Vzz holds 0.91 electrons, and the two across it 0.93 each on average. These counts move charge from anions to cations, so they compare only between sites with like neighbours, and to about 0.03 electron. In our tests an imbalance of under 0.2 electron followed the gradient poorly.", "At Sn, Te1, Te2, Te3, Te4, Te5 and Te6, a coarser mesh of k-points may change the gradient by up to a quarter, or by 0.04 × 10²¹ V/m² where it is small.", "Where the asymmetry is near 1, Vzz's sign and axis say little."]}, "run_times": {"this_property": ["r²SCAN+rVV10 single point with electric field gradients, 2 runs (10 atoms): 48 s (630 k-points) and 72 s (1,200 k-points) on 16 vCPUs (AMD EPYC).", "r²SCAN+rVV10 single point (10 atoms, 288 k-points): 39 s on 16 vCPUs (AMD EPYC).", "Together these used 42 vCPU-minutes."]}}